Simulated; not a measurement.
{"formula": "C6H10S", "space_group": "C2/c", "property": "lattice thermal conductivity", "of": {"temperature_K": 600}, "method": {"name": "the phonons' Boltzmann equation with three-phonon, four-phonon and isotope scattering, and wave-like tunnelling between branches, on forces from r²SCAN+rVV10", "program": "The DFT code, phono3py 4.13 and FourPhonon 1.3, with our own scripts for the force constants", "known_error": "In our tests near 300 K, some in PBEsol, crystals that were too anharmonic for this method or had imaginary modes came out at 0.3 to 4 times the measured value."}, "notes": ["An element's sites are numbered in the order in which the structure lists them.", "Wavevectors q are in the reciprocal axes of the conventional cell.", "The remaining notes are on the crystal's structure and ground state.", "In a crystal of molecules, the gap in r²SCAN+rVV10 was typically 35 to 45% narrower than by G₀W₀ in our tests."], "caution": "Some of these results are doubtful; see the notes after them.", "values": {"conductivity_W_per_m_K": null}, "structure": {"cell": {"a": 11.016, "b": 10.119, "c": 5.909, "beta": 102.84}, "sites": [["C", "8f", 0.0639, 0.2184, 0.0701], ["C", "8f", 0.1746, 0.2883, 0.2074], ["C", "8f", 0.1794, 0.4175, 0.2511], ["H", "8f", 0.0094, 0.2872, 0.5115], ["H", "8f", 0.0881, 0.1556, 0.9361], ["H", "8f", 0.1009, 0.4815, 0.1815], ["H", "8f", 0.2541, 0.2261, 0.2808], ["H", "8f", 0.238, 0.037, 0.6438], ["S", "4e", 0, 0.1026, 0.25]], "relaxed_in": "r²SCAN+rVV10", "starting_structure": "a measured one from the Crystallography Open Database"}, "ground_state": {"method": "r²SCAN+rVV10", "program": "dft", "energy_above_hull_meV_per_atom": 170, "magnetic_order": "none"}, "notes_on_the_results": {"notes": ["The conductivity isn't settled, since the calculation gives its phonons a mean width of 64.6% of their frequencies, counting none as over 100%, which is too wide for the method, whose limit is 8%. That width may be the method's error, since the crystal has stiff bonds, with phonons up to 3204 cm⁻¹, and where such bonds swing, as in a molecular ion, this method can overstate four-phonon scattering. Without four-phonon scattering, whose calculated rates are unsure once they are so high, the mean width would be 5.6%. The fitted force constants give no imaginary phonon.", "Much of the heat would pass by tunnelling between modes, which this method overestimates in a crystal of weakly bound layers, chains or molecules. The solution itself came to 7.55 W/(m K), as a mean over directions. That and the figures below may be far off, and count as no values. In our tests, crystals that were too anharmonic mostly came out at 0.4 to 0.9 times their measured conductivities, but CuI at 4 times. The force constants were fitted to the forces in 70 randomly displaced supercells, with Born charges found by perturbation theory with r²SCAN.", "By direction, the solution came to 8.96 W/(m K) along a, 8.87 along b and 3.23 along c, and its principal values are 2.27, 8.87 and 11.5. The lowest lies 19° from c. The lowest isn't settled, since much of it is tunnelling between modes, which this method overestimates across weakly bound layers or chains. The middle principal value, 8.87, may be too high, since 100% of it is tunnelling between modes, which this method overestimates across weakly bound chains or molecules.", "The heat capacity is 2.57 MJ/(m³ K). In displacements as large as classical thermal motion's, the cubic forces are 19% of the harmonic ones. The strongest bonds set that figure, which says little of a loosely held atom. Over all the modes, most of which carry little heat, the phonons' widths are on average 64.6% of their frequencies, and would be 5.6% without four-phonon scattering. Four-phonon collisions make 56% of the scattering of those that carry the heat.", "Half of the heat is carried by phonons below 32 cm⁻¹, and nine tenths below 72, in a spectrum that reaches 3204 and whose widest gap runs from 1676 to 3014. Half is carried by free paths of over 1.2 nm, in modes that hold 0.21% of the heat capacity. Half is carried by phonons that are faster than 2.1 km/s, and half by those that live longer than 0.62 ps. These medians follow whichever modes still carry the heat, so more scattering can raise them.", "By frequency, 23% of the heat is carried below 20 cm⁻¹, and from there, in steps of 10 cm⁻¹, the shares are 26, 28, 4, 4, 4, 3, 2 and 1%, with 5% above 100. By branch, counted from the lowest at each wavevector, the first 6 carry 18, 54, 11, 2, 3 and 1%, and the other 96 together 11%.", "These are the 8 modes with the largest shares of the heat on this mesh of 126 wavevectors, each with its number of equivalent wavevectors, its frequency, speed and lifetime, and their joint share: branch 2 at q = (0, 0, 1/7), ×2, 17 cm⁻¹, 2.9 km/s, 3.0 ps, 18.3%; branch 2 at q = (1/3, 0, 0), ×2, 21 cm⁻¹, 2.7 km/s, 1.3 ps, 9.0%; branch 2 at q = (1/3, 0, 1/7), ×2, 32 cm⁻¹, 2.9 km/s, 0.93 ps, 5.7%; branch 3 at q = (0, 1/3, 0), ×2, 35 cm⁻¹, 2.7 km/s, 0.68 ps, 5.6%; branch 2 at q = (1/3, 0, −1/7), ×2, 23 cm⁻¹, 1.9 km/s, 1.2 ps, 3.7%; branch 1 at q = (1/3, 0, −1/7), ×2, 20 cm⁻¹, 2.1 km/s, 0.90 ps, 3.6%; branch 2 at q = (0, 1/3, 0), ×2, 20 cm⁻¹, 1.7 km/s, 1.1 ps, 3.2%; branch 1 at q = (1/3, 0, 0), ×2, 18 cm⁻¹, 1.8 km/s, 0.77 ps, 2.3%. The modes nearest Γ also stand for the longer waves that the mesh misses, so their shares, and those of the lowest frequencies, depend on the mesh. The four-phonon rates are sampled at random, so the lifetime and share of a mode that is scattered mostly that way can be far off.", "It would be 2% higher without four-phonon scattering, the same with one isotope of each element, and the same by relaxation times. Tunnelling between modes gives 99% of it, or 7.5 W/(m K), which is left out of the shares of the heat above. In grains of 100 nm, whose walls scatter every phonon, it is 7.55 W/(m K), or 100% as much. That includes 7.5 W/(m K) of tunnelling, which was calculated again with the walls' scattering added to the modes' widths. Of the heat in those grains, tunnelling aside, half is carried below 32 cm⁻¹ and nine tenths below 72, and the lowest three branches carry 83%. Tunnelling isn't calculated again for the mean values without four-phonon scattering and with one isotope of each element, but is held at 7.5 W/(m K).", "By the fitted force constants, the lowest optical mode at Γ is 47 cm⁻¹, with 59% of its kinetic energy on S, 30% on C (17% on C3) and 11% on H; and the lowest mode of the waves that double the cell, at the zone-boundary point q = (1, 0, 0), is 31 cm⁻¹, with 76% of its kinetic energy on C (35% on C3 and 25% on C2), 12% on H and 12% on S. Under 40 cm⁻¹ the fit can be off by tens of cm⁻¹, and can hide a weak instability. A mode can be low because its atoms are heavy, so these shares needn't show which atom is held most loosely.", "At 600 K its phonons are strongly damped. Heat then also shifts their frequencies, which is left out, and can change the value by a third or more. The widths and the four-phonon share may be too high, and the conductivity too low, since the crystal has stiff bonds, with phonons up to 3204 cm⁻¹, and where such bonds swing, as in a molecular ion, this method can overstate four-phonon scattering. Hydrogen's zero-point motion is large, and its effect on the force constants is left out. In our test, r²SCAN gave LiH 1.5 times its measured conductivity, and NaH 3 times a pressed pellet's.", "In its harmonic spectrum, by frozen waves, a mode at Γ or on the zone's boundary is too soft, beside the calculation's noise, to be sure of its frequency or that it's real.", "The remaining notes are on the crystal's structure and ground state.", "Its volume ends 7% smaller than in the measured structure from which it began. The calculation leaves out thermal and zero-point expansion."]}, "run_times": {"this_property": ["Drawing of randomly displaced supercells: 4 s on 4 vCPUs (AMD EPYC).", "r²SCAN+rVV10 single point, 74 runs: from 4 s (102 atoms, 2×2×2 k-mesh) to 56 s (170 atoms, 9 k-points) on 16 vCPUs, summing to 18 min.", "r²SCAN DFPT permittivity and Born charges with their ground state (34 atoms, 30 k-points, further k-points of its own for the field's response): 11 s on 16 vCPUs (Intel Xeon).", "phono3py and FourPhonon, phonon Boltzmann transport with three-phonon scattering and randomly sampled four-phonon processes, after a fit of force constants to given forces (34 atoms, 126 three-phonon q-points): 12 min on 16 vCPUs (AMD EPYC).", "Together these used 8.2 vCPU-hours."]}}